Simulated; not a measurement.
{"formula": "SrO2", "space_group": "C2/c", "property": "effective masses", "method": {"name": "r²SCAN without spin–orbit coupling or phonons, as the bare bands' conductivity masses, averaged over each edge's carriers at 300 K", "program": "The DFT code and BoltzTraP2 26.3.1", "known_error": "We have no test on bands as narrow as its holes', whose masses depend strongly on the functional, and whose real carriers often hop as small polarons, while in our tests the electrons' masses of 12 semiconductors were 8% off HSE06's."}, "notes": ["A carrier's mass is the harmonic mean over directions.", "The distance to the next band is the least at one k-point, among the states within 0.1 eV of the edge.", "Coordinates of k are in the reciprocal axes of the conventional cell.", "The remaining notes are on the crystal's structure and ground state.", "The gap in r²SCAN is typically 20 to 30% too narrow, by our tests."], "values": {"electron_mass_mₑ": 0.98, "electron_masses_by_direction_mₑ": {"at 11° from a": 0.42, "along b": 2.2, "at 11° from the normal to the ab plane": 4.7}, "electron_density_of_states_mass_mₑ": 1.6, "effective_density_of_conduction_states_at_300_K_per_cm3": 5e+19, "conduction_bottom_at": "zone-boundary point k = (1, 0, 0)", "distance_to_the_next_conduction_band_eV": 0.28, "hole_mass_mₑ": 3.3, "hole_masses_by_direction_mₑ": {"at 28° from c": 1.6, "at 28° from the normal to the bc plane": 7.0, "along b": 8.5}, "hole_density_of_states_mass_mₑ": 10, "effective_density_of_valence_states_at_300_K_per_cm3": 8.2e+20, "valence_top_at": "near k = (0.47, 0.36, −0.62)", "distance_to_the_next_valence_band_eV": 0.02}, "structure": {"cell": {"a": 7.45, "b": 3.738, "c": 7.242, "beta": 119.56}, "sites": [["Sr", "4e", 0, 0.1773, 0.25], ["O", "8f", 0.171, 0.3242, 0.0245]], "relaxed_in": "r²SCAN", "starting_structure": "a calculated one from the Open Quantum Materials Database"}, "ground_state": {"method": "r²SCAN", "program": "dft", "energy_above_hull_meV_per_atom": 0, "magnetic_order": "none"}, "run_times": {"this_property": ["r²SCAN single point with band energies, 6 runs (6 atoms, 108 k-points): from 3 s (bands at 1 k-point) to 14 s (bands at 298 k-points) on 4 vCPUs (AMD EPYC), summing to 39 s.", "BoltzTraP2, band interpolation and Boltzmann transport (6 atoms, 5 bands, 687 irreducible k-points): 14 s on 4 vCPUs (AMD EPYC).", "Together these used 3.5 vCPU-minutes."]}}